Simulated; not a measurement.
{"material": "K₀.₅Ag₀.₅TaO₃/BiScO₃ on GdScO₃(001)", "family": "junctions of perovskite oxides", "design": {"substrate": "GdScO3", "face": "001", "first": "K0.5Ag0.5TaO3", "second": "BiScO3"}, "junction": "K₀.₅Ag₀.₅TaO₃/BiScO₃ on GdScO₃(001)", "structure": "perovskite", "substrate": "GdScO₃", "face": "(001)", "method": {"program": "dft", "version": "0.2.0 for most permittivities and relaxations of superlattices", "settings": "PAW at 520 eV. Each layer is relaxed in r²SCAN as a strained bulk crystal. Its band edges are those of a dielectric-dependent hybrid, which is PBE0 with its share of exact exchange set once to the inverse of the layer's electronic permittivity in r²SCAN. r²SCAN adds the shifts from a finer k-mesh and from spin–orbit coupling. The potentials at the atoms of an r²SCAN superlattice line up the two layers, whose middles are held while the interfaces relax, and the barriers are the mean of its two interfaces'."}, "check_against_measurements": {"summary": "The barrier for holes was compared with five measured junctions (Schafranek et al., 2011; Treske et al., 2015; Baniecki et al., 2017; Kim et al., 2019; Hoffmann et al., 2026), which are too few for a verdict. Two of the five are photoemission values that their authors think 0.3 and 0.4 eV too small, and two more junctions were left out since laboratories disagree. Its mean error was 0.58 eV in a value, more than the measured values' mean size of 0.34 eV, and 0.43 eV in a change between two junctions, which beats predicting no change (0.73 eV) only through one of the five. Two barriers calculated as 1.1 eV were measured as 0.16 and 0.30 eV, and one calculated as −0.54 eV as 0.15 eV. HSE06, which hadn't been chosen beforehand, did better on the same five, with 0.37 eV in a value and 0.16 eV in a change. The barrier for electrons did worse than predicting no change, with a mean error of 1.2 eV on six junctions, whose values were derived from valence offsets and gaps, or from tunnelling fits that their authors call underestimates (Kim et al., 2017 and 2019; Cho et al., 2021). Alloys and the gaps are unchecked.", "properties": {"barrier for holes": {"bar": "missed, with too few cases, an error in a change of 0.43 eV, against a bar of 0.35 and 0.73 for predicting no change, and an error in a value of 0.58 eV, against a bar of 0.17", "least_change_taken_as_resolved": "0.75 eV"}}, "failed": {"barrier for electrons": "an error in a change of 0.83 eV, against a bar of 0.13 and 0.27 for predicting no change"}}, "warnings": "An alloy is one small ordered cell, the interfaces are undoped, and the atoms don't vibrate. Whether a layer could be grown, or would relax its strain, separate or take another structure, is untested. Each bulk layer keeps a centre of inversion, so a ferroelectric is calculated unpolarised. The superlattice's free planes can polarise. In five junctions with a titanate, barring their moves in the plane changed the r²SCAN line-up by up to 0.05 eV. Relaxed in the DFT code's r²SCAN, eleven alloys' lattice constants lay from 0.1% below to 0.8% above the interpolated ones, so an alloy's strains can be out by that much. Two B cations in equal amounts are in rock-salt order, whose gap may be far from a random alloy's. The layers share an AO plane at one interface and a BO₂ plane at the other, and the barriers are the mean of the two. Those planes leave no charge even where the cations' valences differ, so any electron gas is left out.", "definitions": "The barrier for electrons is the second layer's conduction edge less the first's, and that for holes is the first's valence edge less the second's. Of the four methods, the last is the result, and the only one that the check against measurements speaks of. The substrate only sets the lattice in the plane. Strain is positive under tension, against a lattice that in an alloy is interpolated linearly between calculated ones.", "barriers_from_the_first_layer_into_the_second_eV": {"r²SCAN": {"electrons": 1.002, "holes": -0.248}, "HSE06": {"electrons": 0.934, "holes": -0.502}, "dielectric-dependent hybrid": {"electrons": 0.848, "holes": -0.521}, "that hybrid with spin–orbit coupling": {"electrons": 0.47, "holes": -0.48}}, "calculated_alignment": "staggered (type II)", "layers": [{"material": "K₀.₅Ag₀.₅TaO₃", "is_an_ordered_model_of_an_alloy": true, "strains_along_the_cell_vectors_in_the_plane_percent": [0.05, 0.05], "principal_strains_in_the_plane_percent": [0.05, 0.05], "strain_along_the_growth_percent": 0.52, "mean_bonds_A": {"Ta–O": 1.983}, "mean_B_O_B_angles_degrees": {"in the plane": 179.9, "across the plane": 179.9}, "electronic_permittivity_r2scan": 5.31, "share_of_exact_exchange": 0.188, "orbitals_of_the_edges_r2scan": {"valence": {"O 2p": 0.821, "Ag 4d": 0.177}, "conduction": {"Ta 5d": 1.0}}, "gap_eV": {"r²SCAN": 2.558, "HSE06": 3.529, "dielectric-dependent hybrid": 3.735, "that hybrid with spin–orbit coupling": 3.583}, "structure_before_relaxing_A": {"symbols": ["O", "O", "O", "O", "O", "O", "O", "O", "O", "O", "O", "O", "Ta", "Ta", "Ta", "Ta", "K", "Ag", "K", "Ag"], "cell": [[5.601, 0.0, 0.0], [0.0, 5.601, 0.0], [0.0, 0.0, 7.914455]], "positions": [[1.260225, 1.540275, -0.197856], [4.060725, 1.260225, 0.197856], [1.540275, 4.340775, -0.197856], [4.340775, 4.060725, 0.197856], [0.280058, 0.0, 1.978614], [2.520442, 2.8005, 1.978614], [1.260225, 1.540275, 4.155083], [4.060725, 1.260225, 3.759372], [1.540275, 4.340775, 4.155083], [4.340775, 4.060725, 3.759372], [-0.280058, 0.0, 5.935842], [3.080558, 2.8005, 5.935842], [0.0, 0.0, 0.0], [2.8005, 2.8005, 0.0], [0.0, 0.0, 3.957228], [2.8005, 2.8005, 3.957228], [2.8005, 0.0, 1.978614], [0.0, 2.8005, 1.978614], [2.8005, 0.0, 5.935842], [0.0, 2.8005, 5.935842]]}, "structure_after_relaxing_A": {"symbols": ["O", "O", "O", "O", "O", "O", "O", "O", "O", "O", "O", "O", "Ta", "Ta", "Ta", "Ta", "K", "Ag", "K", "Ag"], "cell": [[5.601, 0.0, 0.0], [0.0, 5.601, 0.0], [0.0, 0.0, 7.958076]], "positions": [[1.402064, 1.398434, 7.956549], [4.199689, 1.399186, 7.2e-05], [1.401311, 4.201814, 7.958004], [4.198936, 4.202566, 0.001527], [0.000894, 0.001165, 1.989519], [2.799331, 2.799561, 1.989519], [1.402064, 1.398434, 3.980565], [4.199689, 1.399186, 3.978966], [1.401311, 4.201814, 3.979109], [4.198936, 4.202566, 3.977511], [5.600106, -0.001165, 5.968557], [2.801669, 2.801439, 5.968557], [-0.0, -0.0, -0.0], [2.8005, 2.8005, -0.0], [-0.0, -0.0, 3.979038], [2.8005, 2.8005, 3.979038], [2.800539, -1.2e-05, 1.989519], [-5.5e-05, 2.800503, 1.989519], [2.800461, 1.2e-05, 5.968557], [5.5e-05, 2.800497, 5.968557]]}}, {"material": "BiScO₃", "is_an_ordered_model_of_an_alloy": false, "strains_along_the_cell_vectors_in_the_plane_percent": [-1.69, -1.69], "principal_strains_in_the_plane_percent": [-1.69, -1.69], "strain_along_the_growth_percent": 1.4, "mean_bonds_A": {"Sc–O": 2.106}, "mean_B_O_B_angles_degrees": {"in the plane": 143.1, "across the plane": 144.8}, "electronic_permittivity_r2scan": 6.05, "share_of_exact_exchange": 0.165, "orbitals_of_the_edges_r2scan": {"valence": {"O 2p": 0.761, "Sc 3d": 0.027, "Bi 6s": 0.192, "Bi 6p": 0.011}, "conduction": {"O 2s": 0.13, "O 2p": 0.11, "Sc 3s": 0.006, "Sc 4s": 0.012, "Sc 3d": 0.233, "Bi 6p": 0.508}}, "gap_eV": {"r²SCAN": 3.311, "HSE06": 3.962, "dielectric-dependent hybrid": 4.062, "that hybrid with spin–orbit coupling": 3.573}, "structure_before_relaxing_A": {"symbols": ["O", "O", "O", "O", "O", "O", "O", "O", "O", "O", "O", "O", "Sc", "Sc", "Sc", "Sc", "Bi", "Bi", "Bi", "Bi"], "cell": [[5.601, 0.0, 0.0], [0.0, 5.601, 0.0], [0.0, 0.0, 8.139575]], "positions": [[1.260225, 1.540275, -0.203484], [4.060725, 1.260225, 0.203484], [1.540275, 4.340775, -0.203484], [4.340775, 4.060725, 0.203484], [0.280058, 0.0, 2.034894], [2.520442, 2.8005, 2.034894], [1.260225, 1.540275, 4.273271], [4.060725, 1.260225, 3.866304], [1.540275, 4.340775, 4.273271], [4.340775, 4.060725, 3.866304], [-0.280058, 0.0, 6.104682], [3.080558, 2.8005, 6.104682], [0.0, 0.0, 0.0], [2.8005, 2.8005, 0.0], [0.0, 0.0, 4.069788], [2.8005, 2.8005, 4.069788], [2.8005, 0.0, 2.034894], [0.0, 2.8005, 2.034894], [2.8005, 0.0, 6.104682], [0.0, 2.8005, 6.104682]]}, "structure_after_relaxing_A": {"symbols": ["O", "O", "O", "O", "O", "O", "O", "O", "O", "O", "O", "O", "Sc", "Sc", "Sc", "Sc", "Bi", "Bi", "Bi", "Bi"], "cell": [[5.601, 0.0, 0.0], [0.0, 5.601, 0.0], [0.0, 0.0, 8.169811]], "positions": [[1.051823, 1.729539, 7.713711], [3.852323, 1.070961, 0.456099], [1.748677, 4.530039, 7.713711], [4.549177, 3.871461, 0.456099], [0.62665, 0.161076, 2.042453], [2.17385, 2.961576, 2.042453], [1.051823, 1.729539, 4.541005], [3.852323, 1.070961, 3.628806], [1.748677, 4.530039, 4.541005], [4.549177, 3.871461, 3.628806], [4.97435, -0.161076, 6.127358], [3.42715, 2.639424, 6.127358], [0.0, 0.0, 0.0], [2.8005, 2.8005, 0.0], [-0.0, 0.0, 4.084905], [2.8005, 2.8005, 4.084905], [2.853301, -0.203654, 2.042453], [-0.052801, 2.596846, 2.042453], [2.747699, 0.203654, 6.127358], [0.052801, 3.004154, 6.127358]]}}], "superlattice": {"thicknesses_A": {"BiScO₃": 22.5, "K₀.₅Ag₀.₅TaO₃": 25.9}, "atoms_held": [1, 3, 6, 8, 11, 14, 17, 20, 23, 26, 29, 31, 34, 36, 39, 42, 45, 48, 51, 53, 56, 59, 63, 66, 70, 73, 76, 79, 82, 85, 89, 92, 95, 98, 102, 105, 108, 111, 115, 118], "structure_before_relaxing_A": {"symbols": ["O", "O", "O", "O", "O", "O", "O", "O", "O", "O", "O", "O", "O", "O", "O", "O", "O", "O", "O", "O", "O", "O", "O", "O", "O", "O", "O", "O", "O", "O", "O", "O", "O", "Sc", "Sc", "Sc", "Sc", "Sc", "Sc", "Sc", "Sc", "Sc", "Sc", "Sc", "Bi", "Bi", "Bi", "Bi", "Bi", "Bi", "Bi", "Bi", "Bi", "Bi", "Bi", "O", "O", "O", "O", "O", "O", "O", "O", "O", "O", "O", "O", "O", "O", "O", "O", "O", "O", "O", "O", "O", "O", "O", "O", "O", "O", "O", "O", "O", "O", "O", "O", "O", "O", "O", "O", "O", "O", "O", "Ta", "Ta", "Ta", "Ta", "Ta", "Ta", "Ta", "Ta", "Ta", "Ta", "Ta", "Ta", "Ta", "K", "K", "K", "Ag", "Ag", "Ag", "K", "K", "K", "K", "Ag", "Ag", "Ag"], "cell": [[5.601, 0.0, 0.0], [0.0, 5.601, 0.0], [0.0, 0.0, 48.330727]], "positions": [[1.051823, 1.729539, 47.874627], [1.051823, 1.729539, 7.713711], [1.051823, 1.729539, 15.883522], [3.852323, 1.070961, 8.62591], [3.852323, 1.070961, 16.795721], [1.748677, 4.530039, 47.874627], [1.748677, 4.530039, 7.713711], [1.748677, 4.530039, 15.883522], [4.549177, 3.871461, 8.62591], [4.549177, 3.871461, 16.795721], [0.62665, 0.161076, 2.042453], [0.62665, 0.161076, 10.212264], [0.62665, 0.161076, 18.382075], [2.17385, 2.961576, 2.042453], [2.17385, 2.961576, 10.212264], [2.17385, 2.961576, 18.382075], [1.051823, 1.729539, 4.541005], [1.051823, 1.729539, 12.710816], [1.051823, 1.729539, 20.880627], [3.852323, 1.070961, 3.628806], [3.852323, 1.070961, 11.798617], [3.852323, 1.070961, 19.968428], [1.748677, 4.530039, 4.541005], [1.748677, 4.530039, 12.710816], [1.748677, 4.530039, 20.880627], [4.549177, 3.871461, 3.628806], [4.549177, 3.871461, 11.798617], [4.549177, 3.871461, 19.968428], [4.97435, 5.439924, 6.127358], [4.97435, 5.439924, 14.297169], [3.42715, 2.639424, 6.127358], [3.42715, 2.639424, 14.297169], [3.42715, 2.639424, 22.46698], [-0.0, -0.0, 0.0], [-0.0, -0.0, 8.169811], [-0.0, -0.0, 16.339622], [2.8005, 2.8005, 8.169811], [2.8005, 2.8005, 16.339622], [-0.0, -0.0, 4.084905], [-0.0, -0.0, 12.254716], [-0.0, -0.0, 20.424527], [2.8005, 2.8005, 4.084905], [2.8005, 2.8005, 12.254716], [2.8005, 2.8005, 20.424527], [2.853301, 5.397346, 2.042453], [2.853301, 5.397346, 10.212264], [2.853301, 5.397346, 18.382075], [5.548199, 2.596846, 2.042453], [5.548199, 2.596846, 10.212264], [5.548199, 2.596846, 18.382075], [2.747699, 0.203654, 6.127358], [2.747699, 0.203654, 14.297169], [0.052801, 3.004154, 6.127358], [0.052801, 3.004154, 14.297169], [0.052801, 3.004154, 22.46698], [1.402064, 1.398434, 24.454972], [1.402064, 1.398434, 32.413048], [1.402064, 1.398434, 40.371124], [4.199689, 1.399186, 24.456571], [4.199689, 1.399186, 32.414647], [4.199689, 1.399186, 40.372723], [4.199689, 1.399186, 7.2e-05], [1.401311, 4.201814, 24.456427], [1.401311, 4.201814, 32.414503], [1.401311, 4.201814, 40.372579], [4.198936, 4.202566, 24.458026], [4.198936, 4.202566, 32.416102], [4.198936, 4.202566, 40.374178], [4.198936, 4.202566, 0.001527], [0.000894, 0.001165, 26.446018], [0.000894, 0.001165, 34.404094], [0.000894, 0.001165, 42.36217], [2.799331, 2.799561, 26.446018], [2.799331, 2.799561, 34.404094], [2.799331, 2.799561, 42.36217], [1.402064, 1.398434, 28.437064], [1.402064, 1.398434, 36.39514], [1.402064, 1.398434, 44.353216], [4.199689, 1.399186, 28.435465], [4.199689, 1.399186, 36.393541], [4.199689, 1.399186, 44.351617], [1.401311, 4.201814, 28.435608], [1.401311, 4.201814, 36.393684], [1.401311, 4.201814, 44.35176], [4.198936, 4.202566, 28.43401], [4.198936, 4.202566, 36.392086], [4.198936, 4.202566, 44.350162], [5.600106, 5.599835, 22.46698], [5.600106, 5.599835, 30.425056], [5.600106, 5.599835, 38.383132], [5.600106, 5.599835, 46.341208], [2.801669, 2.801439, 30.425056], [2.801669, 2.801439, 38.383132], [2.801669, 2.801439, 46.341208], [-0.0, 0.0, 24.456499], [-0.0, 0.0, 32.414575], [-0.0, 0.0, 40.372651], [2.8005, 2.8005, 24.456499], [2.8005, 2.8005, 32.414575], [2.8005, 2.8005, 40.372651], [2.8005, 2.8005, 0.0], [-0.0, 0.0, 28.435537], [-0.0, 0.0, 36.393613], [-0.0, 0.0, 44.351689], [2.8005, 2.8005, 28.435537], [2.8005, 2.8005, 36.393613], [2.8005, 2.8005, 44.351689], [2.800539, 5.600988, 26.446018], [2.800539, 5.600988, 34.404094], [2.800539, 5.600988, 42.36217], [5.600945, 2.800503, 26.446018], [5.600945, 2.800503, 34.404094], [5.600945, 2.800503, 42.36217], [2.800461, 1.2e-05, 22.46698], [2.800461, 1.2e-05, 30.425056], [2.800461, 1.2e-05, 38.383132], [2.800461, 1.2e-05, 46.341208], [5.5e-05, 2.800497, 30.425056], [5.5e-05, 2.800497, 38.383132], [5.5e-05, 2.800497, 46.341208]]}, "structure_after_relaxing_A": {"symbols": ["O", "O", "O", "O", "O", "O", "O", "O", "O", "O", "O", "O", "O", "O", "O", "O", "O", "O", "O", "O", "O", "O", "O", "O", "O", "O", "O", "O", "O", "O", "O", "O", "O", "Sc", "Sc", "Sc", "Sc", "Sc", "Sc", "Sc", "Sc", "Sc", "Sc", "Sc", "Bi", "Bi", "Bi", "Bi", "Bi", "Bi", "Bi", "Bi", "Bi", "Bi", "Bi", "O", "O", "O", "O", "O", "O", "O", "O", "O", "O", "O", "O", "O", "O", "O", "O", "O", "O", "O", "O", "O", "O", "O", "O", "O", "O", "O", "O", "O", "O", "O", "O", "O", "O", "O", "O", "O", "O", "O", "Ta", "Ta", "Ta", "Ta", "Ta", "Ta", "Ta", "Ta", "Ta", "Ta", "Ta", "Ta", "Ta", "K", "K", "K", "Ag", "Ag", "Ag", "K", "K", "K", "K", "Ag", "Ag", "Ag"], "cell": [[5.601, 0.0, 0.0], [0.0, 5.601, 0.0], [0.0, 0.0, 48.330727]], "positions": [[1.09821, 1.780895, 48.129356], [1.051823, 1.729539, 7.713711], [1.021607, 1.750569, 15.902888], [3.852323, 1.070961, 8.62591], [3.815043, 1.048158, 16.762339], [1.751734, 4.507522, 48.331389], [1.748677, 4.530039, 7.713711], [1.738866, 4.540299, 15.888524], [4.549177, 3.871461, 8.62591], [4.519316, 3.899328, 16.804259], [0.550068, 0.211556, 2.077712], [0.62665, 0.161076, 10.212264], [0.600903, 0.235927, 18.345626], [2.24706, 2.936916, 2.055845], [2.17385, 2.961576, 10.212264], [2.216344, 2.902765, 18.34747], [1.061497, 1.744296, 4.532869], [1.051823, 1.729539, 12.710816], [0.961488, 1.76297, 20.632693], [3.936461, 1.143213, 3.602987], [3.852323, 1.070961, 11.798617], [3.843091, 1.050495, 19.894458], [1.781429, 4.56138, 4.501179], [1.748677, 4.530039, 12.710816], [1.50083, 4.329021, 20.764247], [4.562289, 3.87156, 3.687308], [4.549177, 3.871461, 11.798617], [4.522085, 3.822511, 20.276884], [4.970831, 5.449221, 6.141654], [4.97435, 5.439924, 14.297169], [3.427766, 2.639538, 6.14203], [3.42715, 2.639424, 14.297169], [3.058852, 2.753184, 22.520667], [-0.005223, -0.028528, -0.006778], [0.0, 0.0, 8.169811], [-0.022973, -0.009366, 16.311652], [2.8005, 2.8005, 8.169811], [2.819154, 2.815064, 16.331733], [-0.020436, 0.002463, 4.10226], [0.0, 0.0, 12.254716], [-0.010456, 0.036018, 20.412327], [2.822131, 2.797077, 4.098732], [2.8005, 2.8005, 12.254716], [2.766747, 2.747264, 20.426384], [2.761344, 5.348914, 2.023184], [2.853301, 5.397346, 10.212264], [2.845202, 5.42345, 18.318814], [5.502847, 2.541164, 2.085995], [5.548199, 2.596846, 10.212264], [5.645822, 2.539701, 18.438095], [2.740414, 0.201421, 6.135307], [2.747699, 0.203654, 14.297169], [0.044617, 3.001498, 6.11637], [0.052801, 3.004154, 14.297169], [0.101748, 3.189241, 22.142627], [1.403488, 1.408544, 24.372265], [1.402064, 1.398434, 32.413048], [1.406904, 1.396065, 40.33408], [4.193094, 1.370591, 24.604962], [4.199689, 1.399186, 32.414647], [4.196677, 1.399288, 40.387227], [3.863744, 1.246618, 0.451339], [1.429254, 4.203157, 24.323088], [1.401311, 4.201814, 32.414503], [1.402538, 4.194994, 40.35642], [4.255345, 4.158615, 24.615558], [4.198936, 4.202566, 32.416102], [4.196568, 4.19576, 40.407651], [4.33759, 3.967801, 0.502559], [0.108813, -0.036919, 26.468638], [0.000894, 0.001165, 34.404094], [0.067034, 0.023513, 42.353382], [2.66262, 2.802205, 26.468401], [2.799331, 2.799561, 34.404094], [2.714686, 2.764151, 42.361728], [1.413351, 1.382358, 28.498652], [1.402064, 1.398434, 36.39514], [1.387959, 1.432213, 44.469769], [4.209564, 1.400989, 28.391678], [4.199689, 1.399186, 36.393541], [4.169683, 1.352089, 44.306665], [1.395789, 4.192004, 28.513647], [1.401311, 4.201814, 36.393684], [1.471669, 4.226923, 44.396533], [4.197148, 4.20235, 28.405625], [4.198936, 4.202566, 36.392086], [4.256842, 4.140571, 44.207817], [5.392289, 5.491244, 22.53107], [5.57222, 5.599541, 30.434078], [5.600106, 5.599835, 38.383132], [5.464778, 5.451734, 46.294847], [2.838921, 2.794321, 30.433468], [2.801669, 2.801439, 38.383132], [3.055045, 2.837269, 46.383599], [0.009108, 0.096951, 24.500939], [0.0, 0.0, 32.414575], [0.012264, 0.005715, 40.39042], [2.845833, 2.86781, 24.460091], [2.8005, 2.8005, 32.414575], [2.802705, 2.800915, 40.344719], [2.70801, 2.80737, -0.057485], [0.01324, 0.017556, 28.455768], [0.0, 0.0, 36.393613], [0.001665, 0.033096, 44.392349], [2.800717, 2.816632, 28.437376], [2.8005, 2.8005, 36.393613], [2.818023, 2.83503, 44.292457], [2.809094, 5.616007, 26.475607], [2.800539, 5.600988, 34.404094], [2.808289, 5.605194, 42.349382], [5.627191, 2.851399, 26.490343], [5.600945, 2.800503, 34.404094], [5.609329, 2.814089, 42.349523], [2.792712, 0.086646, 22.47283], [2.806026, 0.002569, 30.434577], [2.800461, 1.2e-05, 38.383132], [2.798414, 0.0551, 46.298625], [-0.003545, 2.807797, 30.435442], [5.5e-05, 2.800497, 38.383132], [-0.023378, 2.869704, 46.325925]]}}, "run_times": ["r²SCAN relaxation of a strained layer in the DFT code, 4 runs (20 atoms): 51 to 78 s each on 16 vCPUs (AMD EPYC, Intel Xeon).", "r²SCAN bands and permittivity of a strained layer in the DFT code, 2 runs (20 atoms): 107 to 109 s each on 16 vCPUs (Intel Xeon).", "r²SCAN, HSE06, dielectric-dependent hybrid and spin–orbit levels of a strained layer in the DFT code, 2 runs (20 atoms): 222 to 233 s each on 16 vCPUs (AMD EPYC, Intel Xeon).", "r²SCAN relaxation of the superlattice (120 atoms): 360 s on 16 vCPUs (Intel Xeon)."]}